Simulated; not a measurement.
{"material": "amorphous Sc₀.₇La₀.₃O₁.₅ on GaN", "family": "amorphous insulators on GaN and silicon carbide", "design": {"channel": "GaN", "host": "Sc", "guest": "La", "share": 0.3, "nitrogen": 0}, "what": "one periodic stack of amorphous Sc₀.₇La₀.₃O₁.₅ and GaN(0001), with two interfaces", "formula": "Ga120La12Sc28H18N120O69", "method": "Quenched from the melt with the learned potential PET-MAD, and partly relaxed in r²SCAN with the channel's inner planes held. The barriers use this stack's line-up, HSE06 edges for the channel, and dielectric-dependent PBE0 edges for the vibrating glass. The channel is two mirrored halves, whose backs are capped with hydrogen and face each other across a gap.", "check_against_measurements": {"summary": "Barriers for holes were compared with 18 photoemission values from three groups, mostly of simple oxides on GaN. A change of insulator within one group's values was 0.63 eV off, against 1.03 eV for predicting no change, but among the metal oxides alone it was hardly better than predicting no change. Barriers for electrons failed the same check (1.6 eV off, no better than no change), and oxynitrides, the interface's own dipole and the other properties are unchecked.", "properties": {"barrier for holes": {"bar": "missed, with an error in a change of 0.63 eV, where 0.5 was allowed and predicting no change gives 1.03", "least_change_taken_as_resolved": "0.65 eV"}}, "failed": {"barrier for electrons": "an error in a change of 1.63 eV, against a bar of 0.50 and 1.60 for predicting no change"}}, "known_limit": "Against 12 measured cases on GaN and SiC, ten of this method's conduction edges were within about 0.8 eV, as often high as low. MgO's was about 3 eV too low, and that of an oxide of Al and Ti 1.5 eV too high. So a change in the barrier for electrons between insulators was no better than predicting none.", "caveats": ["By our own rule, a cell is partly crystallised if its cations' strongest Bragg peak is over half a perfect crystal's. Glassy ones have 0.15 to 0.4 of it, and some lie between.", "The hybrid's gaps of these glasses can miss those of real films by about 2 eV either way. Silica's is 9.9 eV against a measured 8.9 (Afanas'ev and Stesmans, 2000), and MgO's barriers on GaN are 2.3 eV for holes and 0.1 for electrons, against a measured 1.2 and 2.8 (Supardan and colleagues, 2019)."], "quench_ps": 13.8, "partly_crystallised": false, "strongest_bragg_peak_of_the_cations": 0.262, "barriers_ev": {"electrons": 1.666, "holes": 0.919}, "r2scan_gap_at_one_k_point_ev": 2.232, "largest_force_left_ev_angstrom": 0.08, "structure_from_learned_potential": {"lattice_angstrom": [[9.567, 5.524, 0.0], [-9.567, 5.524, 0.0], [0.0, 0.0, 44.955]], "sites_fractional": [["Ga", 0.0025, 0.5034, 0.6255], ["Ga", 0.1664, 0.8332, 0.624], ["Ga", 0.0075, 0.0026, 0.6238], ["Ga", 0.1699, 0.3348, 0.625], ["Ga", 0.335, 0.6664, 0.626], ["Ga", 0.3402, 0.1691, 0.6232], ["Ga", 0.5026, 0.4965, 0.6238], ["Ga", 0.6621, 0.8291, 0.6239], ["Ga", 0.4964, 0.9957, 0.6258], ["Ga", 0.6725, 0.3336, 0.6265], ["Ga", 0.8343, 0.6718, 0.624], ["Ga", 0.8353, 0.1665, 0.6157], ["N", 0.1693, 0.667, 0.6103], ["N", 0.3346, 0.9997, 0.6097], ["N", 0.1715, 0.1701, 0.61], ["N", 0.3355, 0.5004, 0.6107], ["N", 0.4988, 0.8324, 0.6101], ["N", 0.5073, 0.3327, 0.6095], ["N", 0.6658, 0.6658, 0.6093], ["N", 0.8355, 0.9981, 0.6105], ["N", 0.6658, 0.1637, 0.6107], ["N", 0.8351, 0.5019, 0.6112], ["N", 0.0024, 0.836, 0.609], ["N", 0.0018, 0.3356, 0.6098], ["Ga", 0.1676, 0.667, 0.5668], ["Ga", 0.3332, 0.9996, 0.5665], ["Ga", 0.1677, 0.1675, 0.5664], ["Ga", 0.3341, 0.5008, 0.5669], ["Ga", 0.4991, 0.8329, 0.5667], ["Ga", 0.5012, 0.3335, 0.5664], ["Ga", 0.6665, 0.666, 0.5662], ["Ga", 0.8335, 0.9974, 0.5656], ["Ga", 0.6638, 0.1663, 0.566], ["Ga", 0.8334, 0.5001, 0.5672], ["Ga", 0.0006, 0.8333, 0.5661], ["Ga", 0.0026, 0.3362, 0.5656], ["N", 0.0, 0.5, 0.5521], ["N", 0.1667, 0.8333, 0.5521], ["N", 0.0, 0.0, 0.5521], ["N", 0.1667, 0.3333, 0.5521], ["N", 0.3333, 0.6667, 0.5521], ["N", 0.3333, 0.1667, 0.5521], ["N", 0.5, 0.5, 0.5521], ["N", 0.6667, 0.8333, 0.5521], ["N", 0.5, 0.0, 0.5521], ["N", 0.6667, 0.3333, 0.5521], ["N", 0.8333, 0.6667, 0.5521], ["N", 0.8333, 0.1667, 0.5521], ["Ga", 0.0, 0.5, 0.5086], ["Ga", 0.1667, 0.8333, 0.5086], ["Ga", 0.0, 0.0, 0.5086], ["Ga", 0.1667, 0.3333, 0.5086], ["Ga", 0.3333, 0.6667, 0.5086], ["Ga", 0.3333, 0.1667, 0.5086], ["Ga", 0.5, 0.5, 0.5086], ["Ga", 0.6667, 0.8333, 0.5086], ["Ga", 0.5, 0.0, 0.5086], ["Ga", 0.6667, 0.3333, 0.5086], ["Ga", 0.8333, 0.6667, 0.5086], ["Ga", 0.8333, 0.1667, 0.5086], ["N", 0.1667, 0.6667, 0.4943], ["N", 0.3333, 1.0, 0.4943], ["N", 0.1667, 0.1667, 0.4943], ["N", 0.3333, 0.5, 0.4943], ["N", 0.5, 0.8333, 0.4943], ["N", 0.5, 0.3333, 0.4943], ["N", 0.6667, 0.6667, 0.4943], ["N", 0.8333, 1.0, 0.4943], ["N", 0.6667, 0.1667, 0.4943], ["N", 0.8333, 0.5, 0.4943], ["N", 0.0, 0.8333, 0.4943], ["N", 1.0, 0.3333, 0.4943], ["Ga", 0.1667, 0.6667, 0.4508], ["Ga", 0.3333, 1.0, 0.4508], ["Ga", 0.1667, 0.1667, 0.4508], ["Ga", 0.3333, 0.5, 0.4508], ["Ga", 0.5, 0.8333, 0.4508], ["Ga", 0.5, 0.3333, 0.4508], ["Ga", 0.6667, 0.6667, 0.4508], ["Ga", 0.8333, 1.0, 0.4508], ["Ga", 0.6667, 0.1667, 0.4508], ["Ga", 0.8333, 0.5, 0.4508], ["Ga", 0.0, 0.8333, 0.4508], ["Ga", 1.0, 0.3333, 0.4508], ["N", 0.0, 0.5, 0.4366], ["N", 0.1667, 0.8333, 0.4366], ["N", 0.0, 0.0, 0.4366], ["N", 0.1667, 0.3333, 0.4366], ["N", 0.3333, 0.6667, 0.4366], ["N", 0.3333, 0.1667, 0.4366], ["N", 0.5, 0.5, 0.4366], ["N", 0.6667, 0.8333, 0.4366], ["N", 0.5, 0.0, 0.4366], ["N", 0.6667, 0.3333, 0.4366], ["N", 0.8333, 0.6667, 0.4366], ["N", 0.8333, 0.1667, 0.4366], ["Ga", 0.0, 0.5, 0.393], ["Ga", 0.1667, 0.8333, 0.393], ["Ga", 0.0, 0.0, 0.393], ["Ga", 0.1667, 0.3333, 0.393], ["Ga", 0.3333, 0.6667, 0.393], ["Ga", 0.3333, 0.1667, 0.393], ["Ga", 0.5, 0.5, 0.393], ["Ga", 0.6667, 0.8333, 0.393], ["Ga", 0.5, 0.0, 0.393], ["Ga", 0.6667, 0.3333, 0.393], ["Ga", 0.8333, 0.6667, 0.393], ["Ga", 0.8333, 0.1667, 0.393], ["N", 0.1667, 0.6667, 0.3788], ["N", 0.3333, 1.0, 0.3788], ["N", 0.1667, 0.1667, 0.3788], ["N", 0.3333, 0.5, 0.3788], ["N", 0.5, 0.8333, 0.3788], ["N", 0.5, 0.3333, 0.3788], ["N", 0.6667, 0.6667, 0.3788], ["N", 0.8333, 1.0, 0.3788], ["N", 0.6667, 0.1667, 0.3788], ["N", 0.8333, 0.5, 0.3788], ["N", 0.0, 0.8333, 0.3788], ["N", 1.0, 0.3333, 0.3788], ["H", 0.3333, 1.0, 0.3561], ["H", 0.1667, 0.1667, 0.3561], ["H", 0.3333, 0.5, 0.3561], ["H", 0.5, 0.8333, 0.3561], ["H", 0.6667, 0.6667, 0.3561], ["H", 0.6667, 0.1667, 0.3561], ["H", 0.8333, 0.5, 0.3561], ["H", 0.0, 0.8333, 0.3561], ["H", 1.0, 0.3333, 0.3561], ["Ga", 0.9995, 0.4982, 0.9993], ["Ga", 0.1675, 0.8305, 0.9997], ["Ga", 0.0092, 0.9992, 0.0016], ["Ga", 0.1622, 0.3304, 0.9985], ["Ga", 0.3306, 0.6629, 0.0015], ["Ga", 0.3351, 0.1704, 0.0003], ["Ga", 0.4962, 0.4995, 0.9994], ["Ga", 0.6681, 0.8368, 0.9992], ["Ga", 0.4961, 0.9966, 0.9992], ["Ga", 0.6659, 0.3318, 0.9984], ["Ga", 0.8307, 0.6673, 0.0003], ["Ga", 0.8342, 0.1657, 0.9995], ["N", 0.1641, 0.664, 0.0145], ["N", 0.3323, 0.0002, 0.014], ["N", 0.1691, 0.1707, 0.0148], ["N", 0.3297, 0.4953, 0.0141], ["N", 0.4993, 0.8321, 0.014], ["N", 0.5031, 0.3371, 0.0137], ["N", 0.6627, 0.6665, 0.0138], ["N", 0.8386, 0.0012, 0.0134], ["N", 0.6656, 0.1637, 0.0131], ["N", 0.8318, 0.4991, 0.0131], ["N", 0.0004, 0.8285, 0.0146], ["N", 0.9978, 0.3315, 0.014], ["Ga", 0.1659, 0.6663, 0.0578], ["Ga", 0.3333, 1.0, 0.0575], ["Ga", 0.1674, 0.168, 0.0579], ["Ga", 0.3328, 0.4988, 0.0577], ["Ga", 0.5003, 0.8335, 0.0576], ["Ga", 0.5009, 0.3342, 0.0574], ["Ga", 0.6659, 0.6666, 0.0575], ["Ga", 0.834, 0.0003, 0.0574], ["Ga", 0.6666, 0.1664, 0.0572], ["Ga", 0.8331, 0.4996, 0.0571], ["Ga", 0.0003, 0.8324, 0.058], ["Ga", 0.0001, 0.3332, 0.0575], ["N", 0.0, 0.5, 0.072], ["N", 0.1667, 0.8333, 0.072], ["N", 0.0, 0.0, 0.072], ["N", 0.1667, 0.3333, 0.072], ["N", 0.3333, 0.6667, 0.072], ["N", 0.3333, 0.1667, 0.072], ["N", 0.5, 0.5, 0.072], ["N", 0.6667, 0.8333, 0.072], ["N", 0.5, 0.0, 0.072], ["N", 0.6667, 0.3333, 0.072], ["N", 0.8333, 0.6667, 0.072], ["N", 0.8333, 0.1667, 0.072], ["Ga", 0.0, 0.5, 0.1155], ["Ga", 0.1667, 0.8333, 0.1155], ["Ga", 0.0, 0.0, 0.1155], ["Ga", 0.1667, 0.3333, 0.1155], ["Ga", 0.3333, 0.6667, 0.1155], ["Ga", 0.3333, 0.1667, 0.1155], ["Ga", 0.5, 0.5, 0.1155], ["Ga", 0.6667, 0.8333, 0.1155], ["Ga", 0.5, 0.0, 0.1155], ["Ga", 0.6667, 0.3333, 0.1155], ["Ga", 0.8333, 0.6667, 0.1155], ["Ga", 0.8333, 0.1667, 0.1155], ["N", 0.1667, 0.6667, 0.1298], ["N", 0.3333, 1.0, 0.1298], ["N", 0.1667, 0.1667, 0.1298], ["N", 0.3333, 0.5, 0.1298], ["N", 0.5, 0.8333, 0.1298], ["N", 0.5, 0.3333, 0.1298], ["N", 0.6667, 0.6667, 0.1298], ["N", 0.8333, 1.0, 0.1298], ["N", 0.6667, 0.1667, 0.1298], ["N", 0.8333, 0.5, 0.1298], ["N", 0.0, 0.8333, 0.1298], ["N", 1.0, 0.3333, 0.1298], ["Ga", 0.1667, 0.6667, 0.1733], ["Ga", 0.3333, 1.0, 0.1733], ["Ga", 0.1667, 0.1667, 0.1733], ["Ga", 0.3333, 0.5, 0.1733], ["Ga", 0.5, 0.8333, 0.1733], ["Ga", 0.5, 0.3333, 0.1733], ["Ga", 0.6667, 0.6667, 0.1733], ["Ga", 0.8333, 1.0, 0.1733], ["Ga", 0.6667, 0.1667, 0.1733], ["Ga", 0.8333, 0.5, 0.1733], ["Ga", 0.0, 0.8333, 0.1733], ["Ga", 1.0, 0.3333, 0.1733], ["N", 0.0, 0.5, 0.1876], ["N", 0.1667, 0.8333, 0.1876], ["N", 0.0, 0.0, 0.1876], ["N", 0.1667, 0.3333, 0.1876], ["N", 0.3333, 0.6667, 0.1876], ["N", 0.3333, 0.1667, 0.1876], ["N", 0.5, 0.5, 0.1876], ["N", 0.6667, 0.8333, 0.1876], ["N", 0.5, 0.0, 0.1876], ["N", 0.6667, 0.3333, 0.1876], ["N", 0.8333, 0.6667, 0.1876], ["N", 0.8333, 0.1667, 0.1876], ["Ga", 0.0, 0.5, 0.2311], ["Ga", 0.1667, 0.8333, 0.2311], ["Ga", 0.0, 0.0, 0.2311], ["Ga", 0.1667, 0.3333, 0.2311], ["Ga", 0.3333, 0.6667, 0.2311], ["Ga", 0.3333, 0.1667, 0.2311], ["Ga", 0.5, 0.5, 0.2311], ["Ga", 0.6667, 0.8333, 0.2311], ["Ga", 0.5, 0.0, 0.2311], ["Ga", 0.6667, 0.3333, 0.2311], ["Ga", 0.8333, 0.6667, 0.2311], ["Ga", 0.8333, 0.1667, 0.2311], ["N", 0.1667, 0.6667, 0.2453], ["N", 0.3333, 1.0, 0.2453], ["N", 0.1667, 0.1667, 0.2453], ["N", 0.3333, 0.5, 0.2453], ["N", 0.5, 0.8333, 0.2453], ["N", 0.5, 0.3333, 0.2453], ["N", 0.6667, 0.6667, 0.2453], ["N", 0.8333, 1.0, 0.2453], ["N", 0.6667, 0.1667, 0.2453], ["N", 0.8333, 0.5, 0.2453], ["N", 0.0, 0.8333, 0.2453], ["N", 1.0, 0.3333, 0.2453], ["H", 0.3333, 1.0, 0.268], ["H", 0.1667, 0.1667, 0.268], ["H", 0.3333, 0.5, 0.268], ["H", 0.5, 0.8333, 0.268], ["H", 0.6667, 0.6667, 0.268], ["H", 0.6667, 0.1667, 0.268], ["H", 0.8333, 0.5, 0.268], ["H", 0.0, 0.8333, 0.268], ["H", 1.0, 0.3333, 0.268], ["O", 0.7478, 0.2085, 0.755], ["Sc", 0.0325, 0.1916, 0.6961], ["Sc", 0.3404, 0.8055, 0.9359], ["Sc", 0.9835, 0.3384, 0.9308], ["La", 0.9486, 0.6369, 0.698], ["La", 0.4997, 0.3316, 0.9229], ["O", 0.8351, 0.1656, 0.9563], ["La", 0.3338, 0.3214, 0.7506], ["O", 0.8139, 0.6727, 0.9591], ["O", 0.3542, 0.5403, 0.8475], ["O", 0.1357, 0.6771, 0.8344], ["Sc", 0.2959, 0.6805, 0.7522], ["Sc", 0.9093, 0.0285, 0.8515], ["O", 0.4224, 0.6942, 0.9073], ["O", 0.9637, 0.1723, 0.8918], ["O", 0.3331, 0.6639, 0.6677], ["O", 0.0714, 0.3938, 0.842], ["O", 0.254, 0.9677, 0.8432], ["O", 0.0196, 0.0182, 0.6657], ["O", 0.1463, 0.3368, 0.9569], ["Sc", 0.3635, 0.0002, 0.7542], ["O", 0.6753, 0.5547, 0.9048], ["O", 0.4374, 0.8245, 0.8524], ["O", 0.9235, 0.0602, 0.8081], ["O", 0.1654, 0.6576, 0.7161], ["O", 0.1476, 0.3385, 0.6653], ["O", 0.56, 0.4003, 0.7845], ["O", 0.4618, 0.2671, 0.8532], ["O", 0.8224, 0.3401, 0.9076], ["O", 0.4846, 0.9794, 0.6666], ["La", 0.649, 0.0879, 0.704], ["O", 0.0137, 0.5139, 0.6661], ["O", 0.6768, 0.3146, 0.6676], ["La", 0.899, 0.5762, 0.9253], ["O", 0.6169, 0.0279, 0.9001], ["O", 0.8328, 0.0481, 0.702], ["La", 0.7122, 0.0407, 0.793], ["O", 0.4501, 0.8749, 0.7288], ["O", 0.3552, 0.1741, 0.6644], ["O", 0.9459, 0.8648, 0.8496], ["O", 0.6897, 0.8502, 0.9584], ["O", 0.9918, 0.4853, 0.9582], ["O", 0.4821, 0.011, 0.797], ["Sc", 0.523, 0.322, 0.6877], ["Sc", 0.1486, 0.3194, 0.8736], ["Sc", 0.0333, 0.6413, 0.7936], ["O", 0.3439, 0.1826, 0.9599], ["O", 0.7466, 0.8164, 0.9011], ["Sc", 0.2695, 0.6438, 0.8738], ["O", 0.8389, 0.4846, 0.7385], ["O", 0.8701, 0.4503, 0.7981], ["O", 0.6299, 0.5993, 0.8316], ["O", 0.9068, 0.625, 0.8728], ["O", 0.1527, 0.4699, 0.903], ["O", 0.021, 0.3423, 0.7188], ["La", 0.5178, 0.0871, 0.8578], ["O", 0.2833, 0.109, 0.772], ["O", 0.5142, 0.1869, 0.7265], ["Sc", 0.661, 0.1487, 0.9367], ["O", 0.1201, 0.5182, 0.7746], ["Sc", 0.5334, 0.719, 0.8244], ["Sc", 0.6576, 0.6769, 0.9377], ["O", 0.5079, 0.4747, 0.6643], ["Sc", 0.0939, 0.8103, 0.8683], ["La", 0.7319, 0.6651, 0.7711], ["Sc", 0.7672, 0.6948, 0.8666], ["La", 0.8746, 0.3991, 0.8492], ["Sc", 0.3257, 0.8381, 0.8148], ["O", 0.3164, 0.6484, 0.9606], ["O", 0.1904, 0.8312, 0.9581], ["Sc", 0.65, 0.3365, 0.7547], ["O", 0.7306, 0.1699, 0.8365], ["O", 0.2451, 0.9385, 0.7175], ["La", 0.9063, 0.0066, 0.9303], ["O", 0.483, 0.5081, 0.9561], ["O", 0.3924, 0.0989, 0.9051], ["Sc", 0.1656, 0.5023, 0.6916], ["O", 0.5551, 0.4468, 0.7243], ["O", 0.4932, 0.9848, 0.9575], ["O", 0.2041, 0.7564, 0.8984], ["O", 0.1633, 0.8425, 0.665], ["Sc", 0.3041, 0.4921, 0.9342], ["O", 0.2951, 0.3131, 0.9006], ["O", 0.2252, 0.8077, 0.7753], ["Sc", 0.1962, 0.0324, 0.6875], ["Sc", 0.4697, 0.403, 0.8237], ["Sc", 0.5903, 0.8517, 0.8863], ["Sc", 0.9372, 0.385, 0.754], ["Sc", 0.2204, 0.4871, 0.8111], ["O", 0.6591, 0.3154, 0.9571], ["Sc", 0.8322, 0.8741, 0.6857], ["O", 0.1709, 0.161, 0.7161], ["O", 0.8448, 0.7094, 0.6638], ["O", 0.0541, 0.9982, 0.9619], ["Sc", 0.2188, 0.0074, 0.9381], ["O", 0.3685, 0.688, 0.7969], ["O", 0.1353, 0.1583, 0.8487], ["La", 0.5287, 0.6332, 0.699], ["O", 0.6966, 0.8739, 0.8481], ["O", 0.3294, 0.5392, 0.7277], ["O", 0.776, 0.751, 0.7208], ["O", 0.954, 0.7653, 0.7864], ["La", 0.1001, 0.0001, 0.8035], ["O", 0.106, 0.9659, 0.9], ["O", 0.301, 0.3722, 0.7984], ["Sc", 0.3158, 0.8308, 0.6912], ["O", 0.6571, 0.8229, 0.6646], ["O", 0.6427, 0.7967, 0.7862], ["Sc", 0.2651, 0.1297, 0.8745]]}, "structure_after_r2scan": {"lattice_angstrom": [[9.567, 5.524, 0.0], [-9.567, 5.524, 0.0], [0.0, 0.0, 44.955]], "sites_fractional": [["Ga", 0.0009, 0.5036, 0.626], ["Ga", 0.1653, 0.8336, 0.6243], ["Ga", 0.0065, 0.0028, 0.6241], ["Ga", 0.1684, 0.3352, 0.6254], ["Ga", 0.3334, 0.6665, 0.6264], ["Ga", 0.3388, 0.1691, 0.6236], ["Ga", 0.5016, 0.4969, 0.624], ["Ga", 0.6601, 0.8287, 0.624], ["Ga", 0.495, 0.9955, 0.6261], ["Ga", 0.6708, 0.3336, 0.6267], ["Ga", 0.8332, 0.6724, 0.6241], ["Ga", 0.8344, 0.1667, 0.6164], ["N", 0.168, 0.6673, 0.6105], ["N", 0.3336, 0.0001, 0.6099], ["N", 0.1705, 0.1705, 0.6102], ["N", 0.3344, 0.5006, 0.6108], ["N", 0.4972, 0.8324, 0.6101], ["N", 0.5058, 0.3327, 0.6096], ["N", 0.6646, 0.6659, 0.6093], ["N", 0.8344, 0.998, 0.6106], ["N", 0.6647, 0.1638, 0.6108], ["N", 0.8337, 0.5021, 0.6112], ["N", 0.0017, 0.8366, 0.6091], ["N", 0.0007, 0.336, 0.6099], ["Ga", 0.1675, 0.6672, 0.5671], ["Ga", 0.3331, 0.9997, 0.5668], ["Ga", 0.1677, 0.1676, 0.5667], ["Ga", 0.334, 0.5009, 0.5672], ["Ga", 0.4987, 0.8328, 0.5669], ["Ga", 0.501, 0.3335, 0.5666], ["Ga", 0.6663, 0.666, 0.5664], ["Ga", 0.8334, 0.9975, 0.5659], ["Ga", 0.6637, 0.1663, 0.5663], ["Ga", 0.8333, 0.5003, 0.5674], ["Ga", 0.0006, 0.8334, 0.5663], ["Ga", 0.0025, 0.3363, 0.5659], ["N", 0.0, 0.5, 0.5521], ["N", 0.1667, 0.8333, 0.5521], ["N", 0.0, 0.0, 0.5521], ["N", 0.1667, 0.3333, 0.5521], ["N", 0.3333, 0.6667, 0.5521], ["N", 0.3333, 0.1667, 0.5521], ["N", 0.5, 0.5, 0.5521], ["N", 0.6667, 0.8333, 0.5521], ["N", 0.5, 0.0, 0.5521], ["N", 0.6667, 0.3333, 0.5521], ["N", 0.8333, 0.6667, 0.5521], ["N", 0.8333, 0.1667, 0.5521], ["Ga", 0.0, 0.5, 0.5086], ["Ga", 0.1667, 0.8333, 0.5086], ["Ga", 0.0, 0.0, 0.5086], ["Ga", 0.1667, 0.3333, 0.5086], ["Ga", 0.3333, 0.6667, 0.5086], ["Ga", 0.3333, 0.1667, 0.5086], ["Ga", 0.5, 0.5, 0.5086], ["Ga", 0.6667, 0.8333, 0.5086], ["Ga", 0.5, 0.0, 0.5086], ["Ga", 0.6667, 0.3333, 0.5086], ["Ga", 0.8333, 0.6667, 0.5086], ["Ga", 0.8333, 0.1667, 0.5086], ["N", 0.1667, 0.6667, 0.4943], ["N", 0.3333, 1.0, 0.4943], ["N", 0.1667, 0.1667, 0.4943], ["N", 0.3333, 0.5, 0.4943], ["N", 0.5, 0.8333, 0.4943], ["N", 0.5, 0.3333, 0.4943], ["N", 0.6667, 0.6667, 0.4943], ["N", 0.8333, 1.0, 0.4943], ["N", 0.6667, 0.1667, 0.4943], ["N", 0.8333, 0.5, 0.4943], ["N", 0.0, 0.8333, 0.4943], ["N", 1.0, 0.3333, 0.4943], ["Ga", 0.1667, 0.6667, 0.4508], ["Ga", 0.3333, 1.0, 0.4508], ["Ga", 0.1667, 0.1667, 0.4508], ["Ga", 0.3333, 0.5, 0.4508], ["Ga", 0.5, 0.8333, 0.4508], ["Ga", 0.5, 0.3333, 0.4508], ["Ga", 0.6667, 0.6667, 0.4508], ["Ga", 0.8333, 1.0, 0.4508], ["Ga", 0.6667, 0.1667, 0.4508], ["Ga", 0.8333, 0.5, 0.4508], ["Ga", 0.0, 0.8333, 0.4508], ["Ga", 1.0, 0.3333, 0.4508], ["N", 0.0, 0.5, 0.4366], ["N", 0.1667, 0.8333, 0.4366], ["N", 0.0, 0.0, 0.4366], ["N", 0.1667, 0.3333, 0.4366], ["N", 0.3333, 0.6667, 0.4366], ["N", 0.3333, 0.1667, 0.4366], ["N", 0.5, 0.5, 0.4366], ["N", 0.6667, 0.8333, 0.4366], ["N", 0.5, 0.0, 0.4366], ["N", 0.6667, 0.3333, 0.4366], ["N", 0.8333, 0.6667, 0.4366], ["N", 0.8333, 0.1667, 0.4366], ["Ga", 0.0, 0.5, 0.393], ["Ga", 0.1667, 0.8333, 0.393], ["Ga", 0.0, 0.0, 0.393], ["Ga", 0.1667, 0.3333, 0.393], ["Ga", 0.3333, 0.6667, 0.393], ["Ga", 0.3333, 0.1667, 0.393], ["Ga", 0.5, 0.5, 0.393], ["Ga", 0.6667, 0.8333, 0.393], ["Ga", 0.5, 0.0, 0.393], ["Ga", 0.6667, 0.3333, 0.393], ["Ga", 0.8333, 0.6667, 0.393], ["Ga", 0.8333, 0.1667, 0.393], ["N", 0.1667, 0.6667, 0.3788], ["N", 0.3333, 1.0, 0.3788], ["N", 0.1667, 0.1667, 0.3788], ["N", 0.3333, 0.5, 0.3788], ["N", 0.5, 0.8333, 0.3788], ["N", 0.5, 0.3333, 0.3788], ["N", 0.6667, 0.6667, 0.3788], ["N", 0.8333, 1.0, 0.3788], ["N", 0.6667, 0.1667, 0.3788], ["N", 0.8333, 0.5, 0.3788], ["N", 0.0, 0.8333, 0.3788], ["N", 1.0, 0.3333, 0.3788], ["H", 0.3333, 1.0, 0.3561], ["H", 0.1667, 0.1667, 0.3561], ["H", 0.3333, 0.5, 0.3561], ["H", 0.5, 0.8333, 0.3561], ["H", 0.6667, 0.6667, 0.3561], ["H", 0.6667, 0.1667, 0.3561], ["H", 0.8333, 0.5, 0.3561], ["H", 0.0, 0.8333, 0.3561], ["H", 1.0, 0.3333, 0.3561], ["Ga", 1.0, 0.4986, 0.9991], ["Ga", 0.1689, 0.8315, 0.9998], ["Ga", 0.0096, 0.9996, 0.0014], ["Ga", 0.1629, 0.3313, 0.9985], ["Ga", 0.3312, 0.6639, 0.0014], ["Ga", 0.3356, 0.171, 0.0004], ["Ga", 0.4968, 0.5003, 0.9993], ["Ga", 0.6688, 0.8374, 0.9993], ["Ga", 0.4972, 0.9979, 0.9995], ["Ga", 0.6665, 0.3329, 0.9983], ["Ga", 0.8312, 0.6678, 0.0003], ["Ga", 0.8351, 0.1663, 0.9993], ["N", 0.1647, 0.6644, 0.0146], ["N", 0.3334, 0.0013, 0.0143], ["N", 0.1694, 0.1712, 0.0148], ["N", 0.3303, 0.4962, 0.0141], ["N", 0.5001, 0.8329, 0.0141], ["N", 0.5037, 0.338, 0.0138], ["N", 0.6634, 0.6671, 0.0139], ["N", 0.8393, 0.0019, 0.0135], ["N", 0.667, 0.1651, 0.0131], ["N", 0.8327, 0.4998, 0.0132], ["N", 0.0013, 0.8291, 0.0147], ["N", 0.9984, 0.3321, 0.014], ["Ga", 0.1659, 0.6663, 0.0577], ["Ga", 0.3334, 0.0002, 0.0575], ["Ga", 0.1674, 0.1681, 0.0578], ["Ga", 0.3328, 0.4988, 0.0575], ["Ga", 0.5003, 0.8336, 0.0575], ["Ga", 0.501, 0.3344, 0.0573], ["Ga", 0.6659, 0.6666, 0.0574], ["Ga", 0.8342, 0.0006, 0.0573], ["Ga", 0.6668, 0.1666, 0.057], ["Ga", 0.8332, 0.4998, 0.057], ["Ga", 0.0003, 0.8324, 0.0579], ["Ga", 0.0001, 0.3332, 0.0574], ["N", 0.0, 0.5, 0.072], ["N", 0.1667, 0.8333, 0.072], ["N", 0.0, 0.0, 0.072], ["N", 0.1667, 0.3333, 0.072], ["N", 0.3333, 0.6667, 0.072], ["N", 0.3333, 0.1667, 0.072], ["N", 0.5, 0.5, 0.072], ["N", 0.6667, 0.8333, 0.072], ["N", 0.5, 0.0, 0.072], ["N", 0.6667, 0.3333, 0.072], ["N", 0.8333, 0.6667, 0.072], ["N", 0.8333, 0.1667, 0.072], ["Ga", 0.0, 0.5, 0.1155], ["Ga", 0.1667, 0.8333, 0.1155], ["Ga", 0.0, 0.0, 0.1155], ["Ga", 0.1667, 0.3333, 0.1155], ["Ga", 0.3333, 0.6667, 0.1155], ["Ga", 0.3333, 0.1667, 0.1155], ["Ga", 0.5, 0.5, 0.1155], ["Ga", 0.6667, 0.8333, 0.1155], ["Ga", 0.5, 0.0, 0.1155], ["Ga", 0.6667, 0.3333, 0.1155], ["Ga", 0.8333, 0.6667, 0.1155], ["Ga", 0.8333, 0.1667, 0.1155], ["N", 0.1667, 0.6667, 0.1298], ["N", 0.3333, 1.0, 0.1298], ["N", 0.1667, 0.1667, 0.1298], ["N", 0.3333, 0.5, 0.1298], ["N", 0.5, 0.8333, 0.1298], ["N", 0.5, 0.3333, 0.1298], ["N", 0.6667, 0.6667, 0.1298], ["N", 0.8333, 1.0, 0.1298], ["N", 0.6667, 0.1667, 0.1298], ["N", 0.8333, 0.5, 0.1298], ["N", 0.0, 0.8333, 0.1298], ["N", 1.0, 0.3333, 0.1298], ["Ga", 0.1667, 0.6667, 0.1733], ["Ga", 0.3333, 1.0, 0.1733], ["Ga", 0.1667, 0.1667, 0.1733], ["Ga", 0.3333, 0.5, 0.1733], ["Ga", 0.5, 0.8333, 0.1733], ["Ga", 0.5, 0.3333, 0.1733], ["Ga", 0.6667, 0.6667, 0.1733], ["Ga", 0.8333, 1.0, 0.1733], ["Ga", 0.6667, 0.1667, 0.1733], ["Ga", 0.8333, 0.5, 0.1733], ["Ga", 0.0, 0.8333, 0.1733], ["Ga", 1.0, 0.3333, 0.1733], ["N", 0.0, 0.5, 0.1876], ["N", 0.1667, 0.8333, 0.1876], ["N", 0.0, 0.0, 0.1876], ["N", 0.1667, 0.3333, 0.1876], ["N", 0.3333, 0.6667, 0.1876], ["N", 0.3333, 0.1667, 0.1876], ["N", 0.5, 0.5, 0.1876], ["N", 0.6667, 0.8333, 0.1876], ["N", 0.5, 0.0, 0.1876], ["N", 0.6667, 0.3333, 0.1876], ["N", 0.8333, 0.6667, 0.1876], ["N", 0.8333, 0.1667, 0.1876], ["Ga", 0.0, 0.5, 0.2311], ["Ga", 0.1667, 0.8333, 0.2311], ["Ga", 0.0, 0.0, 0.2311], ["Ga", 0.1667, 0.3333, 0.2311], ["Ga", 0.3333, 0.6667, 0.2311], ["Ga", 0.3333, 0.1667, 0.2311], ["Ga", 0.5, 0.5, 0.2311], ["Ga", 0.6667, 0.8333, 0.2311], ["Ga", 0.5, 0.0, 0.2311], ["Ga", 0.6667, 0.3333, 0.2311], ["Ga", 0.8333, 0.6667, 0.2311], ["Ga", 0.8333, 0.1667, 0.2311], ["N", 0.1667, 0.6667, 0.2453], ["N", 0.3333, 1.0, 0.2453], ["N", 0.1667, 0.1667, 0.2453], ["N", 0.3333, 0.5, 0.2453], ["N", 0.5, 0.8333, 0.2453], ["N", 0.5, 0.3333, 0.2453], ["N", 0.6667, 0.6667, 0.2453], ["N", 0.8333, 1.0, 0.2453], ["N", 0.6667, 0.1667, 0.2453], ["N", 0.8333, 0.5, 0.2453], ["N", 0.0, 0.8333, 0.2453], ["N", 1.0, 0.3333, 0.2453], ["H", 0.3333, 1.0, 0.268], ["H", 0.1667, 0.1667, 0.268], ["H", 0.3333, 0.5, 0.268], ["H", 0.5, 0.8333, 0.268], ["H", 0.6667, 0.6667, 0.268], ["H", 0.6667, 0.1667, 0.268], ["H", 0.8333, 0.5, 0.268], ["H", 0.0, 0.8333, 0.268], ["H", 1.0, 0.3333, 0.268], ["O", 0.744, 0.2114, 0.7551], ["Sc", 0.0298, 0.1927, 0.6964], ["Sc", 0.3463, 0.8104, 0.9359], ["Sc", 0.985, 0.3375, 0.9306], ["La", 0.9461, 0.6398, 0.6983], ["La", 0.4975, 0.3329, 0.9228], ["O", 0.8354, 0.1651, 0.9564], ["La", 0.3314, 0.3231, 0.751], ["O", 0.8119, 0.6705, 0.9592], ["O", 0.3469, 0.5391, 0.848], ["O", 0.1349, 0.6766, 0.8351], ["Sc", 0.2931, 0.6821, 0.7526], ["Sc", 0.9085, 0.0336, 0.8513], ["O", 0.4231, 0.6952, 0.9075], ["O", 0.9664, 0.1754, 0.8923], ["O", 0.3293, 0.6642, 0.6679], ["O", 0.0647, 0.3884, 0.8413], ["O", 0.2528, 0.9679, 0.8437], ["O", 0.0177, 0.0194, 0.6659], ["O", 0.1475, 0.3389, 0.9571], ["Sc", 0.3613, 0.0017, 0.7547], ["O", 0.6737, 0.5553, 0.9048], ["O", 0.4361, 0.825, 0.8526], ["O", 0.924, 0.0624, 0.8078], ["O", 0.1621, 0.6591, 0.7164], ["O", 0.144, 0.3392, 0.6655], ["O", 0.5579, 0.4035, 0.7848], ["O", 0.4605, 0.2681, 0.8534], ["O", 0.8194, 0.3365, 0.9079], ["O", 0.4816, 0.9804, 0.6667], ["La", 0.6461, 0.0917, 0.7043], ["O", 0.0089, 0.5135, 0.6665], ["O", 0.6726, 0.3138, 0.6677], ["La", 0.8921, 0.5692, 0.9253], ["O", 0.6119, 0.025, 0.9007], ["O", 0.8291, 0.0506, 0.701], ["La", 0.7119, 0.0415, 0.7929], ["O", 0.4468, 0.8765, 0.7291], ["O", 0.3522, 0.1749, 0.6648], ["O", 0.945, 0.8686, 0.8506], ["O", 0.6904, 0.8505, 0.9587], ["O", 0.9911, 0.4837, 0.9582], ["O", 0.4812, 0.0109, 0.7977], ["Sc", 0.52, 0.3235, 0.6879], ["Sc", 0.1508, 0.3236, 0.8731], ["Sc", 0.0321, 0.6435, 0.7944], ["O", 0.3438, 0.1833, 0.9602], ["O", 0.7453, 0.8169, 0.901], ["Sc", 0.2693, 0.6477, 0.8743], ["O", 0.8337, 0.4857, 0.7381], ["O", 0.8661, 0.4528, 0.7978], ["O", 0.6246, 0.5995, 0.8323], ["O", 0.9068, 0.627, 0.8732], ["O", 0.1525, 0.4719, 0.903], ["O", 0.0198, 0.3431, 0.7195], ["La", 0.517, 0.0881, 0.8577], ["O", 0.2851, 0.1125, 0.7729], ["O", 0.5095, 0.1893, 0.7268], ["Sc", 0.6629, 0.1515, 0.9364], ["O", 0.116, 0.5215, 0.7747], ["Sc", 0.5314, 0.7202, 0.8243], ["Sc", 0.6571, 0.6777, 0.9375], ["O", 0.5057, 0.4758, 0.6644], ["Sc", 0.0931, 0.8127, 0.869], ["La", 0.7295, 0.6651, 0.771], ["Sc", 0.7663, 0.6962, 0.8665], ["La", 0.8728, 0.3993, 0.8489], ["Sc", 0.3235, 0.8394, 0.8153], ["O", 0.318, 0.6514, 0.9606], ["O", 0.1959, 0.8344, 0.9587], ["Sc", 0.6465, 0.338, 0.7551], ["O", 0.7319, 0.1683, 0.8371], ["O", 0.2415, 0.9385, 0.718], ["La", 0.9073, 0.0063, 0.9299], ["O", 0.483, 0.5099, 0.9564], ["O", 0.3926, 0.1011, 0.9053], ["Sc", 0.162, 0.5031, 0.6921], ["O", 0.5512, 0.4497, 0.7245], ["O", 0.4964, 0.9884, 0.9581], ["O", 0.2079, 0.763, 0.8989], ["O", 0.1617, 0.8443, 0.6652], ["Sc", 0.3046, 0.4949, 0.9341], ["O", 0.2952, 0.3157, 0.9006], ["O", 0.2221, 0.8106, 0.776], ["Sc", 0.1934, 0.0332, 0.688], ["Sc", 0.4653, 0.4033, 0.8238], ["Sc", 0.5895, 0.8527, 0.886], ["Sc", 0.9338, 0.3883, 0.754], ["Sc", 0.2162, 0.4884, 0.8112], ["O", 0.6605, 0.3187, 0.9571], ["Sc", 0.8288, 0.8758, 0.6856], ["O", 0.1671, 0.1606, 0.7167], ["O", 0.8421, 0.7106, 0.6637], ["O", 0.0535, 0.9969, 0.962], ["Sc", 0.2199, 0.0078, 0.9382], ["O", 0.3651, 0.6892, 0.7971], ["O", 0.1352, 0.1601, 0.8488], ["La", 0.5247, 0.6336, 0.6994], ["O", 0.6962, 0.8768, 0.8476], ["O", 0.3252, 0.5411, 0.7281], ["O", 0.7744, 0.7539, 0.7209], ["O", 0.9499, 0.7649, 0.7877], ["La", 0.0987, 0.0002, 0.804], ["O", 0.106, 0.9678, 0.9004], ["O", 0.2985, 0.3755, 0.7984], ["Sc", 0.3132, 0.8323, 0.6916], ["O", 0.6529, 0.822, 0.6646], ["O", 0.6389, 0.7959, 0.786], ["Sc", 0.2643, 0.1309, 0.8746]]}, "definitions": "The barrier for holes is the channel's valence edge less the insulator's, and that for electrons is the insulator's conduction edge less the channel's. By our own rule, the glass's valence edge passes over one filled level for every 20 anions, which in oxides usually puts it 0.2 to 0.7 eV under the highest, and with nitrogen can put it further. Its conduction edge passes over up to as many empty levels that are spread over fewer than ten atoms.", "run_times": ["r²SCAN and HSE06 on the channel's crystal (4 atoms): 11 s on 16 vCPUs (Intel Xeon).", "melt, quench and vibrations of the glass with PET-MAD, 6 runs (100 atoms): 1,862 to 2,457 s each on 4 vCPUs (AMD EPYC).", "r²SCAN relaxation of the glass in the DFT code, 6 runs (100 atoms): 125 to 607 s each on 16 vCPUs (AMD EPYC, Intel Xeon).", "levels of the glass in the DFT code, once with HSE06 and twice with dielectric-dependent PBE0, 6 runs (100 atoms): 281 to 528 s each on 16 vCPUs (AMD EPYC).", "melt and quench of the insulator on the channel with PET-MAD, 10 runs (277 atoms): 1,142 to 1,616 s each on 16 vCPUs (AMD EPYC).", "r²SCAN relaxation of the stack in the DFT code, 10 runs (367 atoms): 373 to 1,009 s each on 16 vCPUs (AMD EPYC, Intel Xeon)."]}